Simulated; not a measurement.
{"material": "amorphous SiO₂/largely crystalline HfO₂ with an oxide layer of 75% Rb and 25% U", "family": "dipole layers between amorphous silica and largely crystalline hafnia", "design": {"dopant": "Rb", "codopant": "U", "share": 25}, "added_cations_1e14_per_cm2": {"Rb": 5.44, "U": 1.81}, "method": "Learned potentials made this structure. NEP89 quenched the two films, and PET-MAD relaxed them, and then, with every mass set to 25 u, melted the middle of the stack at 5000 K, held it at 3200 K for 4.5 ps, cooled it to 1400 K in 9 ps and then to 100 K, and relaxed it. r²SCAN at 500 eV (PAW, Γ point, dipole correction) then relaxed it for up to 12 steps, towards 0.12 eV/Å. Atoms tagged 0 stayed where the potentials put them, and those tagged 2 moved as one body. The undoped stacks' and crystalline oxides' values were calculated beforehand in the DFT code, with the same PAW files. A threshold shift is the vacuum step of a blank, which is the same stack with a layer of HfO₂, less this stack's.", "check_against_measurements": "This method missed its check: for six elements, differences between mean shifts were 0.32 V off, where 0.25 was allowed and predicting no change gives 0.44. That supports a large change's direction, and not its size. The other quantities are unchecked. No measured shift was compared for Rb. No measured shift was compared for U.", "limits": "There is no silicon channel, gate metal or fixed charge, and the layer was put at the interface by hand. The potentials have no explicit long-range electrostatics. PET-MAD's energies favour large dipoles more than r²SCAN's do, so it probably exaggerates differences between layers. The slab's free faces can set its gap. The melt's height is fixed by an assumed volume for each oxide, which the added thickness mostly repeats.", "note": "This is one small glass. Its step scatters from glass to glass by 0.6 to 1.2 V, depending on the layer, so only the mean of many is a prediction. A state's shares are as the DFT code divides it among the atoms, and another division would give other shares.", "zero_of_the_shifts": "The blank only adds HfO₂ to HfO₂, which should shift nothing, yet its vacuum step lies 0.26 ± 0.05 V from that of the stack with no layer, for an unknown cause. So the zero of these shifts is unsure by about that much, and those from the blank were mostly more negative than the measured ones.", "threshold_shift_of_all_cells_V": {"mean": -1.321, "standard_error": 0.109, "cells": 113, "mean_from_the_stack_with_no_layer": -1.048}, "r2SCAN": {"vacuum_step_hafnia_less_silica_eV": 2.805, "slab_gap_eV": 0.326, "highest_filled_state_shares": {"Si": 0.0, "O": 0.95, "Hf": 0.05, "U": 0.0, "Rb": 0.0}, "lowest_empty_state_shares": {"Si": 0.0, "O": 0.1, "Hf": 0.0, "U": 0.89, "Rb": 0.0}, "threshold_shift_V": -4.285, "largest_force_left_eV_per_angstrom": 0.076, "dopants": {"Rb": {"effective_coordination_number": 5.79, "oxygen_bond_angstrom": 2.869, "share_of_its_oxygens_on_Si": 0.81, "share_of_its_oxygens_on_Hf": 0.35}, "U": {"effective_coordination_number": 4.48, "oxygen_bond_angstrom": 2.02, "share_of_its_oxygens_on_Si": 0.2, "share_of_its_oxygens_on_Hf": 0.6}}, "Si_O_Si_bridges": 41, "oxygens_on_one_Si": 14, "O_O_bonds": 0}, "structure_from_the_learned_potentials": {"cell_angstrom": [10.5, 10.5, 30.0], "elements": "Si O Si O O O O O O Si O O Si O O O Si O O O Si O O O Si O O O O O Si O Si Si Si Si Si Si O O O O O Si Si O O O Si O O Si O Si Si O O Si O Si O O O O Si O O O O O Si O O Hf O O O O O O O O Hf Hf O Hf O O Hf O O O O O O O O O Hf Hf Hf Hf Hf Hf Hf O Hf O O O O O Hf Hf Hf Hf O O O Hf O O O Hf O O O Hf O O O O O Hf Hf O O O O Hf O Hf O O U O Rb O O Rb O Rb O O Rb Rb U O O O Rb", "tags": "00101001100001000111111100000101000011100011011011010110011001000110111021122122111211212121211222121211122111121121221122221122221212211212122111111111111111111", "positions_angstrom": [[4.132, 8.754, 6.137], [2.688, 8.373, 5.435], [10.409, 2.671, 14.701], [7.721, 10.191, 6.498], [9.003, 2.142, 15.318], [3.812, 10.216, 6.744], [1.936, 1.716, 6.255], [4.268, 2.726, 10.434], [4.097, 7.919, 11.896], [5.612, 3.394, 6.848], [0.353, 2.418, 8.345], [10.269, 0.332, 6.851], [8.254, 7.881, 8.672], [9.205, 2.65, 10.541], [8.756, 3.938, 8.107], [3.432, 5.638, 8.555], [9.342, 2.672, 8.938], [2.19, 1.579, 11.302], [1.492, 5.851, 15.718], [6.716, 1.818, 10.395], [2.462, 7.471, 12.016], [6.323, 4.296, 10.967], [7.677, 2.85, 12.651], [2.001, 6.504, 10.686], [0.407, 1.832, 6.806], [3.043, 1.366, 8.524], [9.001, 9.326, 8.655], [4.945, 4.82, 6.425], [0.233, 7.231, 5.756], [3.146, 7.94, 15.668], [9.237, 6.753, 6.195], [3.569, 8.164, 9.463], [8.638, 3.799, 6.48], [2.546, 6.866, 9.18], [3.883, 5.871, 7.0], [1.753, 7.31, 6.282], [2.624, 6.633, 14.908], [6.772, 4.195, 12.593], [4.128, 0.034, 10.535], [9.83, 2.774, 5.979], [2.514, 5.866, 6.105], [5.71, 3.415, 8.453], [0.536, 2.056, 13.279], [2.149, 2.052, 12.945], [7.04, 8.724, 6.279], [2.791, 3.575, 13.046], [2.923, 1.156, 14.025], [8.46, 1.379, 8.46], [5.789, 3.068, 10.034], [8.267, 0.371, 11.982], [4.424, 7.41, 7.025], [8.625, 0.74, 19.525], [5.634, 8.903, 5.474], [3.971, 4.107, 14.074], [7.995, 1.799, 11.448], [9.16, 6.843, 7.818], [8.917, 5.226, 5.767], [3.346, 1.45, 10.155], [8.097, 7.403, 10.148], [3.354, 1.25, 6.956], [6.888, 8.104, 7.8], [9.799, 5.343, 19.035], [7.098, 3.296, 6.183], [4.581, 2.198, 6.444], [8.854, 0.055, 7.61], [2.05, 8.977, 11.454], [5.411, 3.852, 13.373], [1.863, 7.658, 7.902], [1.008, 2.299, 15.849], [1.944, 7.024, 13.411], [3.568, 9.073, 10.794], [8.114, 7.74, 5.532], [9.154, 1.538, 24.511], [5.43, 3.62, 18.446], [10.021, 10.496, 19.795], [6.345, 1.536, 24.561], [9.155, 5.041, 24.508], [7.857, 8.425, 20.896], [1.415, 3.287, 22.749], [3.91, 8.537, 24.512], [8.393, 4.963, 16.264], [1.748, 4.653, 18.297], [6.843, 6.541, 17.031], [10.449, 10.285, 24.138], [4.174, 4.647, 19.598], [2.914, 1.808, 16.147], [3.905, 1.543, 24.507], [5.385, 1.969, 19.612], [7.782, 1.538, 23.038], [2.62, 1.494, 20.696], [3.946, 6.786, 22.552], [3.961, 3.276, 15.434], [9.161, 8.539, 24.512], [3.208, 2.448, 18.116], [2.246, 5.213, 20.988], [3.902, 5.041, 24.512], [6.344, 5.036, 24.562], [3.94, 3.294, 22.552], [2.319, 3.481, 20.004], [5.199, 6.787, 24.138], [8.992, 3.501, 20.224], [2.534, 5.038, 23.036], [6.502, 8.638, 19.379], [8.988, 6.836, 20.35], [3.657, 6.613, 20.345], [6.665, 3.288, 22.748], [10.452, 6.787, 24.133], [7.565, 10.29, 18.803], [3.908, 0.179, 16.721], [7.837, 7.194, 18.63], [4.681, 9.54, 19.209], [9.191, 3.286, 22.554], [8.085, 2.984, 17.016], [3.737, 8.769, 17.445], [7.782, 5.038, 23.038], [3.884, 0.859, 19.281], [9.194, 10.286, 22.554], [1.095, 5.038, 24.559], [6.306, 2.413, 16.85], [1.155, 9.455, 20.104], [1.095, 1.536, 24.565], [6.351, 8.539, 24.563], [6.668, 10.286, 22.746], [5.194, 3.288, 24.136], [2.133, 9.926, 18.487], [8.107, 5.134, 20.98], [6.67, 6.789, 22.751], [5.202, 10.286, 24.136], [1.418, 10.288, 22.75], [3.945, 10.284, 22.555], [2.623, 8.39, 20.947], [9.195, 6.789, 22.552], [5.491, 7.088, 20.096], [2.537, 8.539, 23.038], [2.531, 1.538, 23.038], [2.831, 7.197, 18.466], [0.399, 3.175, 20.118], [1.421, 6.789, 22.744], [10.21, 4.257, 14.312], [10.445, 3.286, 24.138], [7.674, 7.288, 15.304], [7.786, 8.538, 23.039], [1.101, 8.536, 24.561], [5.691, 8.15, 17.329], [0.824, 6.208, 17.87], [0.217, 7.74, 19.665], [5.709, 6.553, 9.891], [3.842, 5.688, 14.358], [9.768, 7.177, 13.405], [9.791, 5.423, 11.154], [10.151, 7.28, 16.827], [10.467, 10.338, 10.774], [7.603, 5.447, 13.08], [7.421, 3.922, 18.742], [7.294, 8.41, 12.618], [9.894, 10.073, 16.793], [9.186, 6.042, 14.75], [8.141, 1.678, 20.771], [9.047, 1.934, 18.422], [5.54, 5.17, 17.087], [6.043, 0.985, 14.587]]}, "structure_after_r2SCAN": {"cell_angstrom": [10.5, 10.5, 30.0], "elements": "Si O Si O O O O O O Si O O Si O O O Si O O O Si O O O Si O O O O O Si O Si Si Si Si Si Si O O O O O Si Si O O O Si O O Si O Si Si O O Si O Si O O O O Si O O O O O Si O O Hf O O O O O O O O Hf Hf O Hf O O Hf O O O O O O O O O Hf Hf Hf Hf Hf Hf Hf O Hf O O O O O Hf Hf Hf Hf O O O Hf O O O Hf O O O Hf O O O O O Hf Hf O O O O Hf O Hf O O U O Rb O O Rb O Rb O O Rb Rb U O O O Rb", "tags": "00101001100001000111111100000101000011100011011011010110011001000110111021122122111211212121211222121211122111121121221122221122221212211212122111111111111111111", "positions_angstrom": [[4.132, 8.754, 6.137], [2.688, 8.373, 5.435], [10.071, 2.706, 14.475], [7.721, 10.191, 6.498], [8.686, 2.13, 15.08], [3.812, 10.216, 6.744], [1.936, 1.716, 6.255], [4.175, 2.719, 10.429], [3.918, 7.945, 11.958], [5.612, 3.394, 6.848], [0.353, 2.418, 8.345], [10.269, 0.332, 6.851], [8.254, 7.881, 8.672], [9.126, 2.655, 10.532], [8.756, 3.938, 8.107], [3.432, 5.638, 8.555], [9.342, 2.672, 8.938], [1.967, 1.603, 11.145], [0.991, 5.804, 15.532], [6.634, 1.843, 10.364], [2.298, 7.439, 11.964], [6.177, 4.344, 10.904], [7.497, 2.967, 12.6], [1.945, 6.456, 10.624], [0.407, 1.832, 6.806], [3.043, 1.366, 8.524], [9.001, 9.326, 8.655], [4.945, 4.82, 6.425], [0.233, 7.231, 5.756], [2.645, 7.906, 15.48], [9.237, 6.753, 6.195], [3.556, 8.17, 9.481], [8.638, 3.799, 6.48], [2.546, 6.866, 9.18], [3.883, 5.871, 7.0], [1.753, 7.31, 6.282], [2.186, 6.55, 14.791], [6.577, 4.301, 12.547], [3.998, 0.048, 10.607], [9.83, 2.774, 5.979], [2.514, 5.866, 6.105], [5.71, 3.415, 8.453], [0.229, 2.098, 13.042], [1.855, 2.061, 12.795], [7.04, 8.724, 6.279], [2.555, 3.555, 12.888], [2.582, 1.079, 13.813], [8.46, 1.379, 8.46], [5.69, 3.081, 10.031], [8.053, 0.452, 12.051], [4.424, 7.41, 7.025], [8.205, 0.632, 19.186], [5.634, 8.903, 5.474], [3.706, 4.081, 13.963], [7.866, 1.875, 11.465], [9.16, 6.843, 7.818], [8.917, 5.226, 5.767], [3.236, 1.459, 10.158], [8.107, 7.417, 10.15], [3.354, 1.25, 6.956], [6.888, 8.104, 7.8], [9.46, 5.301, 18.774], [7.098, 3.296, 6.183], [4.581, 2.198, 6.444], [8.854, 0.055, 7.61], [1.884, 8.922, 11.338], [5.17, 3.986, 13.261], [1.863, 7.658, 7.902], [0.7, 2.321, 15.583], [1.609, 6.901, 13.235], [3.436, 9.08, 10.816], [8.114, 7.74, 5.532], [8.724, 1.444, 24.212], [5.056, 3.533, 18.238], [9.591, 10.371, 19.446], [5.915, 1.441, 24.262], [8.725, 4.946, 24.21], [7.446, 8.362, 20.6], [0.985, 3.192, 22.45], [3.48, 8.442, 24.213], [8.068, 4.957, 16.092], [1.332, 4.524, 18.017], [6.415, 6.476, 16.791], [10.019, 10.19, 23.839], [3.774, 4.563, 19.344], [2.564, 1.751, 15.965], [3.475, 1.448, 24.208], [5.006, 1.889, 19.412], [7.353, 1.443, 22.739], [2.116, 1.364, 20.452], [3.516, 6.692, 22.253], [3.708, 3.142, 15.243], [8.731, 8.444, 24.212], [2.838, 2.324, 17.918], [1.773, 5.154, 20.656], [3.472, 4.946, 24.214], [5.914, 4.942, 24.263], [3.51, 3.199, 22.253], [1.874, 3.405, 19.735], [4.769, 6.693, 23.839], [8.573, 3.372, 20.021], [2.104, 4.944, 22.737], [6.118, 8.555, 19.091], [8.575, 6.778, 20.114], [3.282, 6.525, 20.131], [6.235, 3.193, 22.449], [10.022, 6.693, 23.834], [7.151, 10.198, 18.435], [3.493, 0.071, 16.405], [7.426, 7.083, 18.372], [4.307, 9.477, 18.948], [8.761, 3.192, 22.255], [7.715, 2.938, 16.777], [3.326, 8.737, 17.236], [7.352, 4.943, 22.738], [3.506, 0.774, 19.153], [8.764, 10.191, 22.255], [0.666, 4.943, 24.26], [5.958, 2.322, 16.619], [0.77, 9.507, 19.958], [0.665, 1.442, 24.266], [5.922, 8.444, 24.264], [6.239, 10.192, 22.447], [4.765, 3.193, 23.837], [1.762, 9.872, 18.301], [7.712, 5.054, 20.677], [6.24, 6.694, 22.452], [4.772, 10.191, 23.837], [0.988, 10.193, 22.45], [3.515, 10.19, 22.256], [2.214, 8.306, 20.641], [8.765, 6.694, 22.252], [5.088, 7.006, 19.768], [2.108, 8.444, 22.739], [2.101, 1.443, 22.74], [2.431, 7.091, 18.207], [-0.032, 3.062, 19.812], [0.991, 6.695, 22.445], [9.854, 4.278, 14.074], [10.015, 3.192, 23.839], [7.332, 7.285, 15.142], [7.357, 8.443, 22.74], [0.672, 8.441, 24.262], [5.249, 8.066, 17.045], [0.484, 6.207, 17.816], [-0.162, 7.702, 19.476], [5.692, 6.671, 10.072], [3.451, 5.627, 14.326], [9.538, 7.367, 13.502], [9.771, 5.379, 11.354], [9.76, 7.265, 16.649], [10.219, 10.221, 11.047], [7.386, 5.586, 12.958], [7.05, 3.825, 18.511], [7.089, 8.463, 12.67], [9.712, 10.07, 16.513], [8.984, 6.128, 14.764], [7.72, 1.542, 20.451], [8.666, 1.826, 18.11], [5.19, 5.032, 16.82], [5.68, 0.812, 14.482]]}, "run_times": ["melt and quench of 2 cells with the learned potential PET-MAD, 64 runs (161 atoms): 2,244 to 7,553 s each on 4 vCPUs (AMD EPYC, Intel Xeon).", "r²SCAN relaxation, 122 runs (161 atoms): 326 to 2,683 s each on 16 vCPUs (AMD EPYC, Intel Xeon).", "HSE06 single point, 2 runs (161 atoms): 611 to 837 s each on 16 vCPUs (AMD EPYC)."]}